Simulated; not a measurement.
{"formula": "Rh2MnIn", "space_group": "Fm-3m", "property": "altermagnetism and spin splitting", "method": {"name": "r²SCAN", "program": "dft", "known_error": "Its classing of a given order agreed with a second analysis for all 137 antiferromagnets in our tests, so it is as sure as the calculated order and structure."}, "notes": ["The remaining notes are on the crystal's structure and ground state.", "r²SCAN can give a metal moments that are too large, or that the real one lacks, and can choose the wrong order."], "caution": "The crystal's structure or ground state is in some doubt; see the notes after the results.", "structure": {"cell": {"a": 6.252}, "sites": [["Rh", "8c", 0.25, 0.25, 0.25], ["Mn", "4a", 0, 0, 0], ["In", "4b", 0.5, 0.5, 0.5]], "relaxed_in": "r²SCAN", "starting_structure": "a calculated one from the Open Quantum Materials Database"}, "values": {"is_altermagnet": false, "largest_spin_moment_within_a_sphere_μB": 4.03}, "ground_state": {"method": "r²SCAN", "program": "dft", "energy_above_hull_meV_per_atom": 0, "magnetic_order": "antiferromagnetic"}, "notes_on_the_results": {"notes": ["In the calculated order, spins are opposed in 1/4 of the Mn–Mn pairs at 4.42 Å and in half at 6.25 Å. The real crystal's pattern can be another.", "It isn't an altermagnet, since a translation takes one spin's atoms to the other's, which makes the two spins' bands the same at every k-point. None of the orders that were searched is one.", "The remaining notes are on the crystal's structure and ground state.", "In its magnetic order, a distortion shifts atoms by up to 0.02 Å, which is averaged out in the structure that is given."]}}